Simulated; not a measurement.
{"formula": "FePd4Cu", "space_group": "Cmmm", "property": "optical response and colour of a metal", "method": {"name": "r²SCAN", "program": "dft", "known_error": "In our tests on 21 metals, its reflectance near 633 nm missed the measured one by 4 percentage points in the median, but by 19 to 28 in copper, TiN and AuAl₂, and in an earlier test by 38 in VN."}, "notes": ["The spectrum is that of independent particles, without local fields or spin–orbit coupling. The free electrons' damping isn't calculated, but taken as 0.1 eV. The transitions between bands are smeared by 0.1 eV, and their lifetimes, which would smooth peaks and dips, are left out.", "A reflectance is a flat surface's at normal incidence, and the colour is that of its mirror reflection in daylight. They and ε are means over polarisations. The film is free-standing and has that mean ε, and the sunlight is AM1.5G. The sphere is far smaller than the wavelength, and a value for a range is a mean over photon energy.", "These are the figures of the magnetic order that is given, and can change much with that order. The plasma energy and colour can be far off if the moments are false.", "The lowest plasmon is taken as the first energy at which ε₁ rises through zero with an ε₂ under 2, or under 5 if that zero is sharp.", "The remaining notes are on the crystal's structure and ground state.", "r²SCAN can give a metal moments that are too large, or that the real one lacks, and can choose the wrong order."], "values": {"unscreened_plasma_energy_of_free_electrons_eV": 5.65, "least_unscreened_plasma_energy_over_polarisations_eV": 5.16, "polarisation_of_plasmon_and_onset": "along a", "lowest_plasmon_eV": null, "interband_onset_eV": null, "reflectance_percent": {"450 nm": 65, "550 nm": 66, "633 nm": 69, "650 nm": 69}, "permittivity_at_633_nm": {"ε1": -14, "ε2": 23}, "interband_ε2": {"0.5 eV": 46, "0.75 eV": 37, "1 eV": 40, "1.25 eV": 41, "1.5 eV": 36, "2 eV": 22, "3 eV": 10, "5 eV": 5.3}, "plasmonic_quality_−ε1/ε2_at_633_nm": 0.59, "colour_CIELAB": {"L*": 85, "a*": 1, "b*": 2, "C*": 2}, "sunlight_absorbed_by_an_opaque_piece_percent": 31, "daylight_through_a_10_nm_film_percent": 20, "width_of_hyperbolic_range_eV": 0.0, "absorption_of_a_small_sphere_in_water_um2_per_um3": {"400 to 700 nm": 15, "700 to 1350 nm": 3.5}, "mean_interband_ε2_from_800_to_2500_nm": 40}, "structure": {"cell": {"a": 3.944, "b": 10.829, "c": 3.933}, "sites": [["Fe", "2a", 0, 0, 0], ["Pd", "4i", 0, 0.3439, 0], ["Pd", "4j", 0, 0.1575, 0.5], ["Cu", "2c", 0.5, 0, 0.5]], "relaxed_in": "r²SCAN", "starting_structure": "a guess, made by putting other elements into another crystal's structure, and relaxing or resizing it with learned potentials"}, "ground_state": {"method": "r²SCAN", "program": "dft", "energy_above_hull_meV_per_atom": 0, "magnetic_order": "ferromagnetic"}, "notes_on_the_results": {"notes": ["The free electrons' plasma energy is 5.65 eV (5.9 along a, 5.2 along b and 5.8 along c). The plasmon is given for light polarised along a, where the crystal conducts best. That polarisation's ε₁ first rises through zero at 7.84 eV, but with an ε₂ of 2.2 that is too damped to count as a plasmon. With such a loss a zero counts only if its width is under a fifth of its energy, and this one's width is 4.06 eV. That polarisation has no plasmon up to 24 eV.", "For light polarised along a, the ε₂ of the transitions between bands is already over 1 at 0.3 eV, the lowest energy that is looked at, so no onset is given.", "At 633 nm, depending on the polarisation, it reflects 69% along a, 71% along b and 67% along c, a contrast of 4 points.", "The absorption of a small sphere of it in water has no strong, clear peak between 0.5 and 5 eV, but rises to 97 μm² per μm³ by 5 eV. The sphere's plasmon needs ε₁ near −3.5 and a small ε₂.", "From 1.07 eV to 1.32 eV, ε₁ is negative for one polarisation and positive for another, and that is the widest of several such stretches. But to count as hyperbolic it has to be larger in size than ε₂ in both, and no such range is 0.05 eV wide. Within that stretch it comes nearest at 1.24 eV, where ε is −12 + 46i along a, 2.2 + 45i along b and −20 + 37i along c."]}, "run_times": {"this_property": ["r²SCAN single point with independent-particle optics (6 atoms, 1,120 k-points, 52 empty bands, k·p interpolation between the k-points, spin-polarised): 87 min on 4 vCPUs (AMD EPYC)."]}}